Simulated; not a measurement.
{"formula": "Li4P2S6", "space_group": "P-3m1", "property": "electric field gradients and quadrupole couplings", "method": {"name": "r²SCAN", "program": "dft", "known_error": "In our tests on 74 crystals, 83 quadrupole couplings of various elements lay typically 10% from the measured ones, and within 25% four times in five, though small ones can be far off."}, "notes": ["The gradients are for atoms at rest. Vzz is the tensor's principal value of largest size. A coupling is the size of eQVzz/h, for the isotope's tabulated quadrupole moment Q (Stone, IAEA, INDC(NDS)-0833, 2021). A site's number counts its element's sites in the structure's order.", "The remaining notes are on the crystal's structure and ground state.", "The gap in r²SCAN is typically 20 to 30% too narrow, by our tests."], "caution": "The crystal's structure or ground state is in some doubt; see the notes after the results.", "structure": {"cell": {"a": 10.541, "c": 6.608}, "sites": [["Li", "6g", 0.3331, 0, 0], ["Li", "6h", 0.3335, 0, 0.5], ["P", "2c", 0, 0, 0.3302], ["P", "2d", "1/3", "2/3", 0.1654], ["P", "2d", "1/3", "2/3", 0.8239], ["S", "6i", 0.1082, 0.8918, 0.7412], ["S", "6i", 0.2253, 0.7747, 0.2392], ["S", "6i", 0.4416, 0.5584, 0.7534]], "relaxed_in": "r²SCAN", "starting_structure": "a calculated one from the Materials Cloud three-dimensional crystals database, as copied in the data set Massive Atomic Diversity"}, "values": {"sites": {"Li1": {"Vzz_1e21_V_per_m2": -0.036, "asymmetry": 0.1, "Vzz_axis": "towards a neighbouring S", "isotope": "7Li", "quadrupole_coupling_size_MHz": 0.035, "highest_NQR_line_MHz": 0.018}, "Li2": {"Vzz_1e21_V_per_m2": 0.035, "asymmetry": 0.66, "Vzz_axis": "towards a neighbouring S", "isotope": "7Li", "quadrupole_coupling_size_MHz": 0.033, "highest_NQR_line_MHz": 0.018}, "P1": {"Vzz_1e21_V_per_m2": -0.71, "asymmetry": 0.0}, "P2": {"Vzz_1e21_V_per_m2": -0.63, "asymmetry": 0.0}, "P3": {"Vzz_1e21_V_per_m2": -0.61, "asymmetry": 0.0}, "S1": {"Vzz_1e21_V_per_m2": 19.6, "asymmetry": 0.08, "isotope": "33S", "quadrupole_coupling_size_MHz": 32.9, "highest_NQR_line_MHz": 16.5}, "S2": {"Vzz_1e21_V_per_m2": 19.6, "asymmetry": 0.09, "isotope": "33S", "quadrupole_coupling_size_MHz": 32.9, "highest_NQR_line_MHz": 16.5}, "S3": {"Vzz_1e21_V_per_m2": 19.6, "asymmetry": 0.08, "isotope": "33S", "quadrupole_coupling_size_MHz": 32.8, "highest_NQR_line_MHz": 16.4}}}, "ground_state": {"method": "r²SCAN", "program": "dft", "energy_above_hull_meV_per_atom": 0, "magnetic_order": "none"}, "notes_on_the_results": {"notes": ["The remaining notes are on the crystal's structure and ground state.", "Learned potentials relaxed some other structures of this formula and put them higher, and DFT didn't calculate them, so one may still be lower."]}, "run_times": {"this_property": ["r²SCAN single point with electric field gradients (36 atoms, 72 k-points): 10 s on 16 vCPUs (AMD EPYC)."]}}